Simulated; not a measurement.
{"material": "amorphous Hf₃₉Al₃₄Si₂₇ oxide", "nominal_atomic_percent": {"Al": 12.01, "Hf": 13.78, "O": 64.66, "Si": 9.54}, "how_its_cells_were_made": "The learned potential PET-MAD-S 1.6 cooled 6 melts of about 100 atoms (starting temperature 4100 to 4500 K) at 91 to 99 K/ps, with its pressure corrected to DFT's, to 45% of their starting temperature, and then to 300 K in a few ps. VASP, in r²SCAN+rVV10 without spin, then relaxed each glass's atoms and volume at 0 K. Springs kept the hot anions from pairing. So fast a quench leaves more disorder than a real glass has, and the composition may really crystallise or unmix.", "cell": "Number 6 of 6. One cell's values scatter about the glass's.", "atoms_in_the_cell": {"Al": 12, "Hf": 14, "O": 64, "Si": 9}, "structure": {"method": "A learned potential's quench, last relaxed in r²SCAN+rVV10 by our DFT code.", "cubic_cell_side_angstrom": 10.545, "positions_angstrom": {"Al": [[5.39, 4.0, 7.27], [1.62, 3.85, 3.21], [9.43, 3.29, 5.19], [3.13, 3.53, 0.29], [8.59, 9.02, 4.63], [4.53, 8.12, 6.1], [5.91, 0.97, 9.21], [8.68, 8.79, 1.21], [5.41, 10.05, 4.38], [0.97, 2.36, 9.88], [5.22, 6.62, 8.12], [7.97, 0.92, 3.39]], "Hf": [[4.27, 1.25, 6.72], [6.87, 3.23, 0.93], [4.64, 4.79, 2.4], [3.04, 0.06, 10.25], [5.8, 7.47, 1.04], [2.9, 4.9, 5.91], [2.51, 8.04, 1.12], [0.19, 0.4, 7.25], [0.66, 9.55, 3.12], [0.56, 5.01, 8.54], [8.24, 2.82, 8.46], [7.94, 6.21, 9.59], [10.31, 7.85, 6.64], [7.73, 5.8, 6.28]], "O": [[7.9, 7.25, 0.77], [8.52, 3.26, 1.97], [0.11, 7.41, 4.62], [10.06, 9.74, 5.36], [10.15, 5.84, 2.37], [8.36, 7.65, 5.67], [2.41, 3.0, 4.53], [5.82, 3.37, 3.16], [4.89, 8.19, 4.22], [6.27, 4.2, 5.61], [3.96, 5.52, 4.15], [5.9, 7.09, 6.53], [1.83, 9.96, 1.44], [3.95, 3.23, 6.47], [5.08, 0.63, 0.29], [9.12, 9.01, 2.95], [6.71, 9.28, 1.54], [2.72, 4.07, 1.92], [4.74, 10.51, 2.85], [1.18, 4.53, 6.75], [0.01, 8.13, 1.19], [5.54, 1.55, 5.06], [2.25, 8.1, 3.23], [2.63, 1.89, 0.19], [4.84, 3.75, 0.52], [0.08, 2.01, 5.71], [9.06, 1.2, 7.81], [10.17, 3.28, 8.99], [9.34, 6.14, 7.6], [9.27, 5.12, 4.76], [1.46, 9.13, 7.08], [1.53, 0.56, 3.92], [6.28, 5.58, 1.73], [7.23, 10.14, 4.36], [4.18, 0.56, 8.58], [2.12, 8.79, 9.64], [8.72, 9.74, 10.3], [1.98, 3.98, 9.58], [9.95, 5.98, 10.16], [9.54, 9.29, 7.87], [7.64, 7.89, 8.61], [4.23, 8.79, 0.48], [5.68, 6.67, 9.82], [0.01, 3.17, 3.46], [1.39, 5.31, 4.14], [1.2, 0.84, 8.96], [2.27, 1.08, 6.37], [0.31, 2.5, 0.94], [7.8, 4.25, 10.04], [3.07, 7.16, 5.54], [9.59, 0.91, 2.69], [7.2, 1.87, 10.05], [6.87, 1.24, 2.07], [8.56, 3.76, 6.69], [4.04, 6.86, 2.16], [1.31, 6.9, 7.98], [7.94, 2.39, 4.48], [4.64, 9.91, 5.97], [4.14, 5.31, 7.58], [6.68, 5.2, 7.97], [3.88, 7.98, 7.86], [1.69, 6.27, 0.68], [6.85, 10.28, 8.42], [5.94, 2.39, 7.9]], "Si": [[10.45, 5.96, 3.97], [0.11, 6.51, 0.97], [5.78, 0.09, 1.65], [3.57, 7.21, 3.89], [6.34, 2.9, 4.62], [2.28, 8.2, 8.14], [8.15, 9.41, 8.82], [1.57, 1.7, 5.04], [9.87, 2.44, 2.14]]}}, "density": {"method": "The volume that VASP's r²SCAN+rVV10 gave after the learned potential's quench.", "known_error": "It was 4% from the measured density (root mean square) in 45 oxide glasses and dense films.", "g_per_cm3": 5.81}, "thermal_conductivity": {"method": "Calculated by the harmonic theory of Allen and Feldman, in r²SCAN+rVV10 without spin, by our plane-wave PAW DFT code. That relaxed the cell's atoms again at its volume, to 0.003 eV/Å, and found its force constants by perturbation theory, at 500 eV and Γ. They were interpolated to 4×4×4 wavevectors, with the long-ranged forces of the Born charges. A mode's diffusivity sums its couplings to the others by the heat flux, and we gave that sum's delta function a Gaussian's standard deviation of 1.4 meV, which is four spacings of the lower half of the modes. The modes have Bose–Einstein statistics, and the structure is frozen at every temperature. Anharmonicity, the long free paths of sound waves, any electrons' heat and a film's interfaces are left out.", "known_error": "It usually reads low, and it failed its check on films. For about 55 bulk oxide glasses at room temperature, it gave a median 0.8 of the measured value, and 0.65 to 1.1 for eight in ten. About a quarter of those were measured as diffusivities, which we multiplied by our own heat capacities. For 19 oxide and nitride films the median was 0.8 too, but that range was 0.5 to 1.6, and it predicted the changes between one laboratory's films no better than assuming none. In–Zn and In–Ga–Zn oxides read 0.45 to 0.75, and no oxide of Hf or Zr could be checked. Other temperatures are nearly unchecked, and the cold values can be much lower still, as Si₃N₄'s was at 100 K.", "at_300_k_w_per_m_k": 0.804, "along_x_y_and_z_at_300_k_w_per_m_k": [0.76, 0.82, 0.831], "by_temperature_w_per_m_k": {"100 K": 0.359, "150 K": 0.52, "200 K": 0.643, "250 K": 0.735, "300 K": 0.804, "400 K": 0.894, "500 K": 0.948, "600 K": 0.981}}, "dielectric_response": {"method": "Perturbation theory in r²SCAN+rVV10 by our DFT code, on a shifted 2×2×2 mesh, with the ions' part from the harmonic modes at Γ. One soft mode can dominate that part in a cell.", "known_error": "These weren't themselves checked against measurements. In 356 oxide cells both constants were a median 2% above those of a method in VASP, whose static constant erred by about 25% against measured oxides. That one was 1.6 to 1.8 times too high for five of nine films with much La or Zr, and only 0.4 to 0.6 of the four highest measured constants, those of Nb₂O₅, SrTa₂O₆, LaLuO₃ and a bismuth borate.", "electronic_dielectric_constant": 3.35, "static_dielectric_constant": 13.8, "mean_born_charges_e": {"Al": 2.93, "Hf": 4.75, "O": -2.07, "Si": 3.45}}, "run_times": ["r²SCAN+rVV10 relaxation, perturbation theory with a field and Allen–Feldman sums in our DFT code (99 atoms): 545 s on 16 vCPUs (AMD EPYC)."]}